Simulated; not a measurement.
{"formula": "Rb2SiF6", "space_group": "P6_3mc", "property": "band gap", "method": {"name": "HSE06, without phonons or spin–orbit coupling, but for the values that name the coupling", "program": "dft"}, "values": {"band_gap_eV": 9.64, "gap_type": "direct", "valence_top_at": "Γ", "conduction_bottom_at": "Γ", "least_direct_gap_eV": 9.64, "band_gap_with_spin_orbit_eV": 9.63}, "structure": {"cell": {"a": 5.844, "c": 9.504}, "sites": [["Rb", "2a", 0, 0, 0], ["Rb", "2b", "1/3", "2/3", 0.2211], ["Si", "2b", "1/3", "2/3", 0.8393], ["F", "6c", 0.1949, 0.8051, 0.7387], ["F", "6c", 0.4699, 0.5301, 0.9439]], "relaxed_in": "r²SCAN", "starting_structure": "a guess, made by putting other elements into another crystal's structure, and relaxing or resizing it with learned potentials"}, "ground_state": {"method": "r²SCAN", "program": "dft", "energy_above_hull_meV_per_atom": 0, "band_gap_eV": 8.31, "magnetic_order": "none"}, "notes_on_the_results": {"notes": ["The gap with spin–orbit coupling is HSE06's, less the 0.01 eV that the coupling takes from the gap in r²SCAN on this structure."], "on_the_method": {"known_error": "In our tests on 19 halides to which it gave over 6 eV, HSE06 was 2 eV narrower than the measured gap on average."}}, "run_times": {"this_property": ["HSE06 single point with band energies (18 atoms, 32 k-points, bands at 2 k-points): 26 s on 16 vCPUs (Intel Xeon).", "r²SCAN+SOC single point with band energies (18 atoms, 48 k-points, with a search for the band edges over many further k-points): 46 s on 16 vCPUs (Intel Xeon).", "Together these used 19 vCPU-minutes.", "Of these, the runs added for a study of the band edges with spin–orbit coupling (methods run: r²SCAN+SOC) used 12 vCPU-minutes.", "A calculation may also rest on runs that weren't added for it."]}}